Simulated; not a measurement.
{"formula": "CsCoPO4", "space_group": "P2_1/c", "property": "effective masses", "method": {"name": "r²SCAN+U without spin–orbit coupling or phonons, as the bare bands' conductivity masses, averaged over each edge's carriers at 300 K", "program": "The DFT code and BoltzTraP2 26.3.1"}, "notes": ["A carrier's mass is the harmonic mean over directions.", "The distance to the next band is the least at one k-point, among the states within 0.1 eV of the edge.", "The masses are averaged over magnetic domains.", "A density-of-states mass is that of one band with both spins which would hold as many carriers.", "The moments are held in their order, which a real crystal may have lost at 300 K. Another order, even of nearly the same energy, can halve or double a heavy mass.", "Values are capped at 50 mₑ. A heavier mass is only rough, and the interpolation's noise can make it far too light.", "These masses can depend strongly on the U, and with the same U two codes differed by a quarter in one of our tests. Real carriers in such a crystal may hop as small polarons, which are left out.", "Coordinates of k are in the reciprocal axes of the conventional cell.", "The remaining notes are on the crystal's structure and ground state.", "In our tests on oxides, the gap in r²SCAN with a U missed measured ones by 0.5 eV on average, and was about as often too wide as too narrow.", "r²SCAN+U can choose the wrong magnetic order, or give one to a crystal that really has none."], "caution": "Some of these results are doubtful; see the notes after them.", "structure": {"cell": {"a": 9.29, "b": 5.476, "c": 18.521, "beta": 90.3}, "sites": [["Cs", "4e", 0.1894, 0.2115, 0.2502], ["Cs", "4e", 0.292, 0.2434, 0.4964], ["Co", "4e", 0.084, 0.747, 0.5884], ["Co", "4e", 0.4102, 0.7077, 0.3325], ["P", "4e", 0.0828, 0.7517, 0.4033], ["P", "4e", 0.407, 0.7092, 0.1541], ["O", "4e", -0.0123, 0.5491, 0.8677], ["O", "4e", 0.0414, 0.503, 0.3692], ["O", "4e", 0.0557, 0.7476, 0.4843], ["O", "4e", 0.2422, 0.6927, 0.8887], ["O", "4e", 0.2913, 0.6988, 0.6008], ["O", "4e", 0.3489, 0.7317, 0.2316], ["O", "4e", 0.4405, 0.0604, 0.6366], ["O", "4e", 0.4559, 0.1349, 0.8555]], "relaxed_in": "r²SCAN+U (U = 2.3 eV on Co)", "starting_structure": "a measured one from the Crystallography Open Database"}, "values": {"electron_mass_mₑ": 38, "electron_masses_by_direction_mₑ": {"along b": 21, "along a": 34, "along c": "over 50"}, "electron_density_of_states_mass_mₑ": 7.4, "effective_density_of_conduction_states_at_300_K_per_cm3": 5.1e+20, "conduction_bottom_at": "zone-boundary point k = (0, 0, 0.5)", "distance_to_the_next_conduction_band_of_its_spin_eV": 0.0, "distance_to_the_conduction_bottom_of_the_other_spin_eV": 0.06, "hole_mass_mₑ": 25, "hole_masses_by_direction_mₑ": {"along b": 9.6, "along a": "over 50", "along c": "over 50"}, "hole_density_of_states_mass_mₑ": 8.3, "effective_density_of_valence_states_at_300_K_per_cm3": 6e+20, "valence_top_at": "Γ", "distance_to_the_next_valence_band_of_its_spin_eV": 0.0, "distance_to_the_valence_top_of_the_other_spin_eV": 0.03}, "ground_state": {"method": "r²SCAN+U", "program": "dft", "energy_above_hull_meV_per_atom": 0, "magnetic_order": "ferrimagnetic", "kind_of_order_is_decided_in_this_method": false}, "notes_on_the_results": {"notes": ["The conduction band comes within 0.02 eV of its bottom at Γ too.", "Electrons, whose edge lies at the zone-boundary point k = (0, 0, 0.5): 21.4 mₑ along b, 33.5 along a and 640 along c, with a harmonic mean of 38.4. Their band comes within 0.02 eV of that edge at Γ, where the gap counts as direct. Their density-of-states mass, that of one band with both spins which would hold as many carriers as all their valleys do, is 7.44 mₑ. At the edge's own wavevector, the next band of its spin lies 0.06 eV higher. Among the states within 0.1 eV of the edge, that vertical distance falls to zero. The other spin's edge lies about 0.06 eV higher.", "Holes, whose edge lies at Γ: 9.56 mₑ along b, 73 along a and 1400 along c, with a harmonic mean of 25.2. Their density-of-states mass, that of one band with both spins which would hold as many carriers as all their valleys do, is 8.28 mₑ. At the edge's own wavevector, the next band of its spin lies 0.10 eV lower. Among the states within 0.1 eV of the edge, that vertical distance falls to zero. The other spin's edge lies about 0.03 eV lower.", "The remaining notes are on the crystal's structure and ground state.", "The magnetic order is undecided, since the lowest states are too close to rank with confidence.", "The gap depends on the order: in r²SCAN+U and on the same k-points, another state, with opposed spins and no net moment, has a gap that is 0.08 eV wider."], "on_the_method": {"known_error": "We have no test on magnets or on bands as narrow as its electrons' and holes', whose masses depend strongly on the functional and the U, and whose real carriers often hop as small polarons."}}, "run_times": {"this_property": ["r²SCAN+U single point with band energies, 6 runs (56 atoms, 40 k-points, spin-polarised): from 2.9 min (bands at 36 k-points) to 9.3 min (bands at 160 k-points) on 16 vCPUs, summing to 43 min.", "BoltzTraP2, band interpolation and Boltzmann transport (56 atoms, 42 bands, 154 irreducible k-points): 6 s on 4 vCPUs (Intel Xeon).", "Together these used 12 vCPU-hours."]}}